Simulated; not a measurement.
{"title": "H₂O₂ breaking the C–Si dimer bond of (*Si)₂(*SiH)CH, on Si(100)-(2×1), with one H on each dimer atom", "sort": "cleavage of a dimer bond", "process": "chemical etching, by neutral molecules or atoms in a vacuum, with no ions, light or solvent", "equation": "(*Si)₂(*SiH)CH + H₂O₂(g) → (*Si)₂CH(OH) + *SiH(OH)", "notation": "A star marks an atom that is bound to the rest of the solid, a dot a dangling bond, and (g) one molecule or atom in the gas.", "surface": "Si(100)-(2×1), with one H on each dimer atom. C took the place of the reacting Si atom.", "molecules": ["H₂O₂, hydrogen peroxide"], "series": [{"series": "A molecule breaks one of a surface atom's bonds (the proton's relay: none; the surface: Si(100)-(2×1), with one H on each dimer atom; the site: 1; the bond: to *SiH (a dimer bond); the atom's end groups: H; the atom's bonds to the solid: 3; the reacting element: C)", "what_changes": "the etchant", "here": "H₂O₂"}, {"series": "A molecule breaks one of a surface atom's bonds (the etchant: H₂O₂; the proton's relay: none; the surface: Si(100)-(2×1), with one H on each dimer atom; the site: 1; the atom's end groups: H; the atom's bonds to the solid: 3; the reacting element: C; the kind of bond: one to the solid)", "what_changes": "the bond", "here": "to *SiH (a dimer bond)"}, {"series": "A molecule breaks one of a surface atom's bonds (the etchant: H₂O₂; the proton's relay: none; the surface: Si(100)-(2×1), with one H on each dimer atom; the site: 1; the bond: to *SiH (a dimer bond); the atom's end groups: H; the atom's bonds to the solid: 3)", "what_changes": "the reacting element", "here": "C"}], "method": {"slab": "The slab was cut from the bulk crystal, with 7 atomic layers and an H-capped back. The lowest 2 layers and their H are held. For this record DFT relaxed all but the 32 held atoms of the slab's 80 (Si₅₅CH₂₄), in a periodic cell of 10.87 by 10.87 Å at 90° (1.18 nm²) that is 25 Å high.", "dft": "Plane-wave PAW DFT, with a cutoff of 540 eV (around which the plane waves fade out), a 2×2 mesh of k-points shifted from Γ by 0.5 and 0.5 of a step, Gaussian smearing of 0.01 eV and a dipole correction. Each gas is one molecule in a box, at the same cutoff. Structures were converged on r²SCAN+rVV10's own forces, to 0.03 eV/Å unless a doubt says otherwise, by our optimiser, in which a learned potential only chooses the next point. Each energy is then a single point with a search for lower electronic states, magnetic ones included. The values in HSE06-D3(BJ), rev-vdW-DF2, RPBE and ωB97M-V are such single points on r²SCAN+rVV10's structures, and not those methods' own minima or saddles. RPBE has no dispersion term, so can put a state that dispersion binds, as it does a large adsorbed molecule, far too high.", "search": "Paths were searched with the potential PET-MAD (PET-MAD-S 1.6, learned from r²SCAN without spin), with D3(BJ) added. From 1 choice of reacting atoms it relaxed 80 poses with the bonds half made, tried to climb from 11 of them to saddles, and drove the bonds from 26 other starts, and found 0 paths. A path, or another reaction altogether, may exist. Beside those counts, a second search from 29 new starts, with another learned potential, offered DFT no further path. Paths that begin after some other reaction were refused. Products with no other broken bond were also sought from every side of the bond. A further try sought open lines along which to lead the etchant to the bond, but none looked promising in PET-MAD, so DFT followed none.", "zero_point_terms": "They are harmonic, from the vibrations of 13 atoms at and around the reacting bonds, with all the others held.", "warnings": "The optimiser's points go through the program's interface for dynamics, which can warn of a trajectory's energy whenever the search jumps to an unrelated structure. A real change of electronic state at a given structure shows against its single point, and is then listed as a doubt."}, "known_errors": ["Where 17 saddles from the same search were set against experiments, mostly for small molecules on silicon and metals, r²SCAN+rVV10's energy from the gas was off by 0.38 eV on average (70% of their mean size), and too low in 16. Against seven measured activation energies of eliminations from silanes, halodisilanes and germanes in the gas, r²SCAN+rVV10 with zero-point terms was off by 0.18 eV on average (8%), and missed our mark on the changes between like reactions (0.28 eV off, or about 100% of their mean size). On those molecules ωB97M-V (7%) and CCSD(T) (5%) met our marks. The highest step of one atom's removal didn't predict the measured activation energies of eight whole etches of Si and SiO₂, and missed our mark. Three of those, all by halogens or their atoms, had a stage for which no path to a stable product was found, and the other five were off by 0.8 eV on average (about 80%).", "In a random 44 steps with a whole barrier, a harder search from another seed moved that by a mean 0.04 eV (3%), and lowered no highest saddle by over 0.05 eV, but in two it found only a barrier 0.3 or 0.5 eV (5 or 48%) higher. Of eight with a partial or stray path, it lowered one by 1.05 eV (75% of those barriers' mean). Of 11 with no barrier, it gave a saddle in one. ", "Energies are electronic ones, extrapolated to no smearing, with no zero-point, thermal or entropy terms and no spin–orbit coupling. They hold for this slab and coverage, and the slab's size wasn't varied for this case."], "doubts": ["In this step both of the molecule's halves form new bonds. A step in which one atom is taken and the rest escapes as a radical wasn't searched, and may be easier.", "This is the flat monohydride, whereas a wafer that was last cleaned in HF is rougher and richer in H."], "reacting_bonds": {"mechanism_searched": "The reacting C atom gains OH, and the Si atom from which it parts gains OH.", "where_the_product's_search_began": "directly", "bonds_to_form": ["C49–O81", "Si52–O82"], "bonds_to_break": ["O81–O82", "C49–Si52"]}, "outcome": "No path for this step was found, so the barrier is unknown. The search ended thus: “The search with the potential found no path.” The product is the lowest that a separate search with the potential found, relaxed by DFT.", "values": [{"quantity": "barrier", "definition": "No path was found.", "eV": null}, {"quantity": "reaction energy", "definition": "The energy of the surface after the step less that of the reactants apart. It's negative where the step releases energy.", "eV": {"r²SCAN+rVV10": -4.03, "HSE06-D3(BJ)": -3.96, "rev-vdW-DF2": -3.82, "RPBE": -3.22, "ωB97M-V": -4.01}, "agreement": "The slab's 4 methods with dispersion agree on the sign, and span 0.21 eV, or 5% of r²SCAN+rVV10's value. RPBE, without dispersion, has the same sign as r²SCAN+rVV10.", "zero_point_term_to_add_eV": {"r²SCAN+rVV10": 0.1}}], "states": {"about": "All of these are r²SCAN+rVV10's, unless a key names another method. An atom's number is its place in the cell, and a bonded neighbour is any atom within about 1.3 times the sum of the covalent radii, which at a saddle can be a mere contact. Energies count from the surface before the step, with any arriving gas far away. Stiff vibrations are the harmonic ones above 1300 cm⁻¹, of the atoms around the reacting bonds alone. Bader's charges are left out where their basins were doubtful, and on a slab with covalent bonds between like atoms, where their signs can mislead. Löwdin's are on another scale, and are too positive by the electrons that their orbitals miss, as their mean shows. A slab's gap and edges are those of the whole thin slab at its k-points, surface states and underside included, so they aren't the material's own. Those points omit Γ, so they can overstate even the slab's gap, and serve only to compare states. Where a molecule has no bound empty level, its LUMO is a state of its box. The dipole is the whole cell's, and is positive where its positive end is on top.", "in_order": [{"state": "the surface before the step", "is": "a minimum", "lengths_Å": {"C49–Si52": 1.98}, "stiff_vibrations_per_cm": [2157, 3008], "bonded_neighbours_Å": {"C49": "H73 1.10, Si48 1.96, Si41 1.96, Si52 1.98", "Si52": "H76 1.49, C49 1.98, Si43 2.38, Si44 2.38"}, "loewdin_charges_e": {"C49": -0.81, "Si52": 0.44, "mean of all atoms": 0.04}, "gap_eV": {"r²SCAN+rVV10": 1.64, "HSE06-D3(BJ)": 2.08}, "band_edges_from_the_vacuum_eV": {"r²SCAN+rVV10": {"highest_filled": -5.19, "lowest_empty": -3.55}, "HSE06-D3(BJ)": {"highest_filled": -5.43, "lowest_empty": -3.35}}, "dipole_e_Å": 0.09}, {"state": "the arriving gas", "is": "a molecule of H₂O₂", "lengths_Å": {"O81–O82": 1.45}, "stiff_vibrations_per_cm": [1335, 1441, 3755, 3759], "bonded_neighbours_Å": {"O81": "H83 0.97, O82 1.45", "O82": "H84 0.97, O81 1.45"}, "loewdin_charges_e": {"O81": -0.36, "O82": -0.36, "mean of all atoms": 0.04}, "homo_lumo_gap_eV": {"r²SCAN+rVV10": 5.96, "HSE06-D3(BJ)": 7.36}}, {"state": "the surface after the step", "is": "a minimum", "energy_eV": -4.03, "lengths_Å": {"C49–O81": 1.45, "Si52–O82": 1.64, "O81–O82": 2.68, "C49–Si52": 4.25}, "stiff_vibrations_per_cm": [1346, 2168, 2916, 3441, 3753], "bonded_neighbours_Å": {"C49": "H73 1.10, O81 1.45, Si48 1.98, Si41 1.99", "Si52": "H76 1.49, O82 1.64, Si43 2.36, Si44 2.36", "O81": "H83 0.96, C49 1.45", "O82": "H84 0.98, Si52 1.64"}, "loewdin_charges_e": {"C49": -0.33, "Si52": 0.77, "O81": -0.5, "O82": -0.75, "mean of all atoms": 0.04}, "gap_eV": {"r²SCAN+rVV10": 1.64, "HSE06-D3(BJ)": 2.09}, "band_edges_from_the_vacuum_eV": {"r²SCAN+rVV10": {"highest_filled": -5.3, "lowest_empty": -3.67}, "HSE06-D3(BJ)": {"highest_filled": -5.57, "lowest_empty": -3.48}}, "dipole_e_Å": 0.0}]}, "structures": {"about": "Positions in Å of the reacting groups and the atoms that hold them, with the vacuum along +z. The minima and saddles are r²SCAN+rVV10's. The slab is periodic in its plane, so two bonded atoms may be printed a cell apart.", "the surface before the step": "Si41 4.05 6.48 13.70; Si43 3.98 1.49 13.71; Si44 6.66 4.18 13.71; Si48 1.67 4.10 13.70; C49 3.25 4.91 14.54; Si52 4.64 3.51 14.77; H73 2.97 5.18 15.57; H76 4.81 3.34 16.24", "the surface after the step": "Si41 3.97 6.61 13.69; Si43 4.06 1.40 13.72; Si44 6.75 4.09 13.73; Si48 1.55 4.18 13.72; C49 2.58 5.57 14.67; Si52 5.56 2.58 15.09; H73 1.80 6.33 14.86; H76 6.57 1.59 15.58; O81 3.02 5.08 15.96; O82 4.89 3.22 16.44; H83 3.29 5.83 16.50; H84 4.17 3.86 16.27"}, "run_times": ["r²SCAN+rVV10 relaxation, with the learned potential PET-MAD choosing the steps, 9 runs (80 to 84 atoms): 37 to 145 s each on 16 vCPUs (AMD EPYC, Intel Xeon).", "r²SCAN+rVV10 single point, with a search for lower electronic states, 15 runs (80 to 84 atoms): 73 to 201 s each on 16 vCPUs (AMD EPYC, Intel Xeon, Intel Xeon Platinum 8488C).", "search for the step's paths with the learned potential PET-MAD and D3(BJ), 2 runs (84 atoms): 3,057 to 3,438 s each on 16 vCPUs (AMD EPYC, Intel Xeon).", "starts for a second search with the learned potential PET-MAD and D3(BJ), 2 runs (84 atoms): 187 to 248 s each on 8 vCPUs (AMD EPYC, Intel Xeon).", "searches for saddles and their ends with a learned potential, and not DFT, 2 runs (84 atoms): 381 to 516 s each on one shared H100.", "search for the lowest product with the learned potential PET-MAD and D3(BJ) (84 atoms): 389 s on 16 vCPUs (AMD EPYC).", "r²SCAN+rVV10 relaxation of a molecule in the DFT code, with the learned potential PET-MAD choosing the steps (4 atoms): 34 s on 8 vCPUs (Intel Xeon).", "r²SCAN+rVV10 single point of a molecule in the DFT code, with a search for lower electronic states (4 atoms): 22 s on 8 vCPUs (AMD EPYC).", "rev-vdW-DF2 single point of a molecule in the DFT code, with a search for lower electronic states (4 atoms): 14 s on 8 vCPUs (AMD EPYC).", "RPBE single point of a molecule in the DFT code, with a search for lower electronic states (4 atoms): 11 s on 8 vCPUs (AMD EPYC).", "HSE06-D3(BJ) single point of a molecule in the DFT code, with a search for lower electronic states (4 atoms): 21 s on 8 vCPUs (AMD EPYC).", "ωB97M-V single point of a molecule in the DFT code, with a search for lower electronic states (4 atoms): 61 s on 8 vCPUs (AMD EPYC).", "rev-vdW-DF2 single point, with a search for lower electronic states, 2 runs (80 to 84 atoms): 55 to 63 s each on 16 vCPUs (AMD EPYC, Intel Xeon).", "RPBE single point, with a search for lower electronic states, 2 runs (80 to 84 atoms): 29 to 48 s each on 16 vCPUs (AMD EPYC 9R45, Intel Xeon).", "HSE06-D3(BJ) single point, with a search for lower electronic states, 2 runs (80 to 84 atoms): 273 to 472 s each on 16 vCPUs (AMD EPYC, Intel Xeon).", "ωB97M-V single point, with a search for lower electronic states, 2 runs (80 to 84 atoms): 1,246 to 1,815 s each on 16 vCPUs (AMD EPYC, Intel Xeon).", "r²SCAN+rVV10 force constants by finite differences in the DFT code, 6 runs (80 to 84 atoms): 567 to 2,335 s each on 16 vCPUs (AMD EPYC 9755, Intel Xeon Platinum 8488C).", "r²SCAN+rVV10 force constants by finite differences in the DFT code (4 atoms): 80 s on 8 vCPUs (AMD EPYC).", "r²SCAN+rVV10 search for saddles and their ends in the DFT code, with the learned potential PET-MAD choosing the steps, 2 runs (84 atoms): 1,271 to 4,921 s each on 16 vCPUs (AMD EPYC, Intel Xeon).", "rev-vdW-DF2 single points on 3 structures in the DFT code, with a search for lower electronic states (84 atoms): 406 s on 16 vCPUs (Intel Xeon).", "RPBE single points on 3 structures in the DFT code, with a search for lower electronic states (84 atoms): 189 s on 16 vCPUs (AMD EPYC).", "HSE06-D3(BJ) single points on 3 structures in the DFT code, with a search for lower electronic states (84 atoms): 68 s on one H100.", "single points of a molecule or a capped cluster in HSE06-D3(BJ), ωB97M-V, r²SCAN+rVV10, in a triple-zeta basis, in the DFT code, 4 runs (4 to 37 atoms): 7 to 209 s each on 8 vCPUs (AMD EPYC, Intel Xeon).", "search for open lines to the bond with the learned potential PET-MAD and D3(BJ) (84 atoms): 691 s on 16 vCPUs (AMD EPYC).", "search for an intact product with the learned potential PET-MAD and D3(BJ) (84 atoms): 394 s on 16 vCPUs (Intel Xeon)."]}